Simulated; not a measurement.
{"formula": "(H3O)2GeF6·2H2O", "space_group": "P2_1/c", "property": "relaxed structure and formation energy", "method": {"name": "r²SCAN+rVV10", "program": "dft", "known_error": "On molecular and organic crystals with hydrogen in our tests, none with a Hubbard U, it put 14 formation energies 0.1 eV per atom below their measured enthalpies, and made volumes 5% too small, on average. Its competing phases and elements may have used any of our builds. Put on one zero, their energies agreed within 0.13 meV per atom in nine of ten, but about one magnetic run in fifty ended in another state."}, "notes": ["A learned potential took the relaxation's first steps, and DFT finished it. No distortion of lower symmetry was looked for, except any that an order of spins or orbitals brings, so the crystal may be unstable against one.", "The hull is built from a list of measured and predicted phases of these elements, in the same method. Most of those were relaxed by a learned potential and then loosely by DFT, which in a few left the potential's cell as it was.", "The formation energy leaves out zero-point energy, which matters with so much hydrogen.", "The cohesive energy is relative to free atoms, and not to free molecules.", "A label such as O1 counts that element's sites, in the structure's order.", "Our list of phases has no other structure of this formula, so none was compared.", "In a crystal of molecules, the gap in r²SCAN+rVV10 was typically 35 to 45% narrower than by G₀W₀ in our tests."], "values": {"formation_energy_eV_per_atom": -1.623, "energy_above_hull_meV_per_atom": 0, "cohesive_energy_eV_per_atom": 3.73, "band_gap_eV": 6.46, "gap_is_direct": false, "least_direct_gap_eV": 6.47, "density_g_per_cm3": 2.33, "volume_Å3_per_atom": 8.86, "magnetic_order": "none", "dimensions_of_bonding": 0, "is_polar": false, "nearest_neighbours_Å": {"O–H": 0.98, "H–F": 1.58, "Ge–F": 1.78}, "neighbours": {"Ge": "6 F (2 at 1.78, 2 at 1.81 and 2 at 1.82 Å) [GeF₆ octahedron]", "O1": "3 H (2 at 0.99 and 1 at 1.11 Å)", "O2": "3 H (2 at 0.98 and 1 at 1.33 Å)", "H1 and H2": "1 O at 0.99 Å, facing 1 F at 1.58 to 1.64 Å (O–H···F 172 to 175°)", "H3 and H4": "1 O at 0.98 Å, facing 1 F at 1.79 to 1.81 Å (O–H···F 159 to 163°)", "H5": "2 O at 1.11 and 1.33 Å (175° apart)", "F1 and F2": "1 H at 1.58 to 1.64 Å (bonded to another atom) and 1 Ge at 1.81 to 1.82 Å", "F3": "1 Ge at 1.78 Å"}, "lowest_mixture_of_other_formulas": [{"formula": "(H3O)2GeF6·4H2O", "space_group": "P2_1/c", "share_of_atoms": 0.714, "formation_energy_eV_per_atom": -1.514, "structure_is_by_analogy": true}, {"formula": "(H3O)GeF5", "space_group": "P2_1", "share_of_atoms": 0.212, "formation_energy_eV_per_atom": -2.016, "structure_is_from": "our own calculations"}, {"formula": "(H3O)(HF)F", "space_group": "P2_1/c", "share_of_atoms": 0.074, "formation_energy_eV_per_atom": -1.46, "structure_is_from": "the Materials Project"}], "energy_above_that_mixture_meV_per_atom": -7}, "structure": {"cell": {"a": 6.028, "b": 10.033, "c": 6.417, "beta": 106.49}, "sites": [["Ge", "2a", 0, 0, 0], ["O", "4e", 0.2989, 0.1142, 0.5732], ["O", "4e", 0.3995, 0.7227, 0.2777], ["H", "4e", 0.1792, 0.1168, 0.6512], ["H", "4e", 0.2191, 0.1263, 0.4162], ["H", "4e", 0.2547, 0.7312, 0.7696], ["H", "4e", 0.3987, 0.6425, 0.3639], ["H", "4e", 0.4318, 0.1919, 0.6347], ["F", "4e", 0.0341, 0.604, 0.7393], ["F", "4e", 0.0695, 0.1455, 0.1723], ["F", "4e", 0.298, 0.5212, 0.5205]], "relaxed_in": "r²SCAN+rVV10", "before_relaxation": {"source": "a guess, made by putting other elements into another crystal's structure, and relaxing or resizing it with learned potentials", "space_group": "P2_1/c", "cell": {"a": 6.08, "b": 10.067, "c": 6.549, "beta": 104.62}, "sites": [["Ge", "2a", 0, 0, 0], ["O", "4e", 0.295, 0.1146, 0.5641], ["O", "4e", 0.4051, 0.7288, 0.2884], ["H", "4e", 0.1782, 0.1185, 0.6446], ["H", "4e", 0.2178, 0.1264, 0.4126], ["H", "4e", 0.2614, 0.7237, 0.7705], ["H", "4e", 0.3929, 0.6494, 0.3712], ["H", "4e", 0.4303, 0.1907, 0.6238], ["F", "4e", 0.0267, 0.6077, 0.7286], ["F", "4e", 0.0734, 0.1417, 0.1734], ["F", "4e", 0.2928, 0.5256, 0.5124]]}}, "notes_on_the_results": {"notes": ["The strongest bonds, judged by their lengths, form separate GeF₆ and H₅O₂ groups, and the shortest contact between those is H–F at 1.58 Å. Between atoms other than H it is F–F at 2.56 Å.", "The formation energy is relative to diamond Ge, O₂ molecules, H₂ molecules and F₂ molecules.", "The relaxed crystal is itself among the listed phases, one built by analogy with a form of H₁₀SiO₄F₆.", "No moments survive from a start with parallel spins.", "The band gap is indirect, from the zone-boundary point k = (0.5, 0, 0) to Γ. The least direct gap lies at Γ. Here k is in the reciprocal axes of the conventional cell."]}, "run_times": {"relaxation_and_ground_state": ["The learned potential PET-MAD, first guess at the structure, which DFT may not use (42 atoms): 19 s on 4 vCPUs (AMD EPYC).", "r²SCAN+rVV10 single point (42 atoms, 36 k-points, spin-polarised): 21 s on 16 vCPUs (Intel Xeon).", "r²SCAN+rVV10 relaxation, 2 runs (42 atoms): 18 s (100 k-points, 2 steps) and 30 s (36 k-points, 11 steps) on 16 vCPUs (Intel Xeon).", "r²SCAN+rVV10 single point with band energies, 2 runs (42 atoms, 36 k-points): 4 s (bands at 21 k-points) and 25 s (bands at 87 k-points) on 16 vCPUs.", "Together these used 27 vCPU-minutes."]}}